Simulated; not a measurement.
{"formula": "Mn2FeC", "space_group": "P2_1/c", "property": "Bader charges", "method": {"name": "r²SCAN, with Bader's analysis of the density", "program": "our DFT code", "known_error": "In our tests on over 100 crystals, our DFT code's and VASP's mean charges of an element differed by 0.01 e in the median, and by about 0.3 e at most, in perchlorates, where our DFT code's match a calculation with all the electrons."}, "notes": ["A Bader charge is not an oxidation state: in a salt it's usually smaller, and in an alloy it also counts how the atoms share the space.", "Our own script averages the atoms' charges, and gives any maximum of the density on a bond between two like atoms of a non-metal or metalloid to those atoms.", "Electrons between the atoms, as in an electride, count as an atom's unless the density has a maximum there.", "The remaining notes are on the crystal's structure and ground state.", "r²SCAN puts the magnetic metals Cr, Fe and Co too low in energy beside many of their compounds, so one that has been made can seem unstable, most of all where that element is among its competing phases.", "A non-collinear magnetic order, of which none was calculated, may be lower.", "r²SCAN can give a metal moments that are too large, or that the real one lacks, and can choose the wrong order."], "structure": {"cell": {"a": 4.642, "b": 5.137, "c": 8.28, "beta": 123.3}, "sites": [["Mn", "4e", 0.1124, 0.1917, 0.4435], ["Mn", "4e", 0.2535, 0.6733, 0.4207], ["Fe", "4e", 0.431, 0.0465, 0.2541], ["C", "4e", 0.1845, 0.1261, 0.7336]], "relaxed_in": "r²SCAN", "starting_structure": "a calculated one from the Open Quantum Materials Database"}, "values": {"mean_charges_e": {"Mn": 0.62, "Fe": 0.24, "C": -1.48}, "mean_basin_volumes_Å3": {"Mn": 10.3, "Fe": 11.1, "C": 9.5}}, "ground_state": {"method": "r²SCAN", "program": "our DFT code", "energy_above_hull_meV_per_atom": 121, "magnetic_order": "ferrimagnetic"}, "notes_on_the_results": {"notes": ["The remaining notes are on the crystal's structure and ground state.", "The crystal's relaxation began in space group Pnma with 16 atoms in the primitive cell, and didn't keep that symmetry."]}, "run_times": {"this_property": ["Our DFT code, r²SCAN single point with Bader charges (16 atoms, 560 k-points, spin-polarised): 92 s on 16 vCPUs (AMD EPYC)."]}}